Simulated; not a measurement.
{"film": "amorphous Sn–Zn oxide (Sn:Zn = 2:1)", "defect": "an oxygen vacancy", "method": "Plane-wave PAW DFT in our DFT code, at the one k-point (¼, ¼, ¼) and at the film's own fixed lattice. r²SCAN found the structures, with the middle of a smooth cutoff at 330 eV in the searches and then at 540 eV. HSE06, DD-PBE0 and HISS are single points at those structures, at 510 eV. DD-PBE0 has 1/ε∞ = 0.261 of exact exchange, by the film's calculated ε∞, and HISS is a double range-separated hybrid. An even number of electrons was relaxed without spin, and then tested for a lower magnetic state in r²SCAN, but in the hybrids only at saddles with a narrow gap. \"HSE06, relaxed\" is no single point, but has each structure converged again in HSE06. At each charge DFT relaxed starting structures about the site, and for a full shell that stayed there a learned potential proposed more. The lowest form at the site was taken, which needn't be the lowest in the cell. Where hops were searched, it then settled, step by step, into any lower minimum that it reaches with its electrons kept, either over less than 0.2 eV or, if that minimum is no hop away, by a way no higher than its lowest hop. Values are for the settled form unless they say otherwise. A vacancy lies at that O site of the perfect film which is left over when all O are matched to those by the least movement, so it can move while trapped electrons stay on some of the same metals. An ionised one often settles at another site, and its main level then includes that move. Annealing, which wasn't done, would let an ionised one find lower sites and the glass close up further about it, and so raise its levels. Where no other start held two electrons, some moved metals or an O by 1 to 3 Å to make room for them, and how fast such a form arises is unknown. A formation energy has the Fermi level at the conduction edge, counts O from ½O₂ and H from ½H₂ at rest, and has Kumagai and Oba's correction for a charge's images. A level (q/q′) is the Fermi level at which those charges tie. Levels are counted from the same method's conduction edge in the perfect cell, with its atoms at rest, so a negative one is in the gap and a positive one in the band. A hop moves an O or H by over 1.5 Å to another site, or changes what an H is bonded to. It keeps any trapped electrons at every minimum and saddle on its way, and in r²SCAN has a barrier back of at least 0.15 eV. Its barrier is r²SCAN's highest saddle over the start, with no zero-point energy or correction for images. Where it has several, those within 0.1 eV of that one were tested too, and some lower ones, as where its prefactor is large. Its rate adds the waiting time over any of them that lengthens the wait by a quarter or more in some method. An untested one may still be the slowest. A rate is along that one way, and counts no time in any minimum but the start. A hop's end may fall further. A single hop may be undone, so these aren't the activation energies of diffusion. Rates are from harmonic transition-state theory with quantum modes and no thermal expansion, times Skodje and Truhlar's tunnelling factor for a parabolic barrier. A prefactor is one saddle's rate divided by exp(−barrier/kT), so it includes the zero-point energy, which the barrier leaves out. Every method's rate has r²SCAN's prefactor, in which any other mode within 15 cm⁻¹ of zero counts as 15. A site that has no such form, as one that traps nothing, has no value. A hop is a site's lowest of its sort in r²SCAN, even where the defect would sooner ionise. A site has no value where none of that sort was converged, and may have none where its search suggests a lower one, so those that have one needn't be typical. Nor has it one in a method in which the hop is shallow, with a filled level at its start or a counted saddle over the conduction edge or within 0.3 eV of it. Two sites of a cell that give the same values, as where they lead to one form, count once. Each quantity is over the sites that have it in all the methods shown, and a method that lacks over a fifth of its sites isn't shown. Sites are grouped by the metals about the vacant site, the hydroxyl's O or the hydride, and for a level about the O that was taken out.", "film's_making": "The film is modelled by 6 cubic and periodic cells of 152 atoms, with no surface and no hydrogen of their own. They're fully oxidised (Sn at +4, Zn at +2), so no cation dopes them, and they have no carriers. A learned potential cooled each from a melt, at 30 K/ps from 1,900 to 700 K, at no pressure. Its cations began mixed at random, and cells so small can't show whether they would separate. r²SCAN relaxed the cells to zero pressure, though a cube keeps a shear stress, mostly of 1 to 2 GPa, and aged them: it put a vacancy (neutral, and +2) or a proton at each O, or a hydride beside each metal atom, relaxed, undid that and relaxed again, and kept forms that were over 0.04 eV lower with no O–O or metal–metal bond. A wider search can still find lower ones. A sputtered or ALD film isn't made so, and its structure may differ.", "known_errors": {"levels": "A random sample of defects was repeated, across some tens of amorphous oxides of In or Sn with various other cations. At the same structures, 34 r²SCAN levels differed in VASP by 0.03 eV, and 70 formation energies by 0.05 (root mean squares; 2 and 4% of the gap). From each method's conduction edge, 136 levels lay on average 0.53 eV higher in r²SCAN than in the RPA with G₀W₀'s edge, and 0.38 higher in HSE06 (20 and 14% of G₀W₀'s gap). DD-PBE0's and HISS's differed from the RPA's by 2 and 4% of it (root mean squares), though their gaps are 19 and 23% wider. None of those was a one-electron level, or that of a hydroxyl's own search. The following tests are of the same methods in amorphous In–Ga–Zn oxides, and not in this film. At 34 sites r²SCAN's search was repeated with twice the effort and another seed. Of their 60 forms, 49 kept their energy within 0.05 eV. Seven came out lower, by up to 0.4 eV (about 30% of r²SCAN's gap), and four higher, by up to 0.75. Forms in five compositions were relaxed again in cells eight times as large, in r²SCAN at the lower cutoff and with no new search. Some bare vacancies then gave their electrons to the band, and fell by 0.4 to 1.5 eV (30% of r²SCAN's gap or more), so the small cell can hold forms that a film wouldn't. They were all three neutral ones whose filled level lay within 0.3 eV of the conduction edge, three of 13 from there to 0.7, and seven of nine at +1 within 0.6, but none of 13 deeper forms. With electrons kept at the defect, 39 levels moved by 0.05 eV (root mean square; 4% of that gap), and 81 formation energies by 0.06, but 20 others, in which more than five atoms move over 0.5 Å, by 0.18 (15%). Where the ionised vacancy barely stays at its site, how far it settles depends on the search. ", "hops": "A random sample of defects was repeated, across some tens of amorphous oxides of In or Sn with various other cations. At the same structures, 55 r²SCAN barriers differed in VASP by 0.04 eV (root mean square; 5% of their mean). Against the RPA at the same structures, 227 barriers differed by 14% of their mean in r²SCAN, 8% in HSE06, 7% in DD-PBE0 and 18% in HISS (root mean squares). On average r²SCAN's were 7% lower, and HISS's 7% higher. The following tests are of the same methods in amorphous In–Ga–Zn oxides, and not in this film. At 34 sites r²SCAN's search was repeated with twice the effort and another seed. Of their 50 lowest barriers, 37 stayed within 0.05 eV. The rest moved by a median of 24%, and three several-fold, mostly as the defect began in another form. At the full cutoff and with opposite finite differences, 12 hops' r²SCAN prefactors moved by 0.08 of a decade (root mean square; 20%), but the harmonic approximation itself wasn't tested. Converged again in cells eight times as large, in r²SCAN at the lower cutoff, 61 barriers moved by 0.10 eV (root mean square; 12% of their mean), and most where the defect rearranges the film widely. Nine more had saddles whose filled level lay over r²SCAN's conduction edge or within 0.3 eV of it, and at least four of those ionised. Even with their electrons kept at the defect, the nine fell by 25% on average (17% in HSE06 at those structures), and two by over 75%. "}, "lab_check": {"levels": "Nothing that this method gives for defects in this film has been checked against measurements. Against six measured amorphous oxides with Sn or Mg, HSE06's gaps were on average 31% too narrow, and HISS's and DD-PBE0's 12 and 15% off (root mean squares). What follows is of the same method in oxides of In, Ga and Zn alone. We found no measured thermodynamic level or formation energy of this defect in an amorphous film, so those and their trends with composition are unchecked. In crystalline ZnO, each method makes the vacancy deep, with no stable +1 charge, as is observed. Its filled level's depth there was 32% (1.0 eV) less than its absorption peak's energy in HSE06, which misses our bar of 0.8 eV, and 9 to 11% less in DD-PBE0 and HISS. With no bar set, 53 neutral vacancies' filled levels in amorphous InGaZnO₄ were compared with the mean optical depths of states in two sorts of transistor, which were put down to vacancies only by comparison with DFT. On average HSE06's were 17 and 31% too shallow, DD-PBE0's 36 and 13% too deep, and HISS's within 15%. HSE06's gap of amorphous InGaZnO₄ is 21% under measured ones, and DD-PBE0's and HISS's are 8 to 9% over.", "hops": "Nothing that this method gives for defects in this film has been checked against measurements. Against six measured amorphous oxides with Sn or Mg, HSE06's gaps were on average 31% too narrow, and HISS's and DD-PBE0's 12 and 15% off (root mean squares). What follows is of the same method in oxides of In, Ga and Zn alone. We found no measured barrier or rate that is known to be this defect's, so these values are unchecked. Models of films' anneals and transistors' drift that were built on like calculations have missed their tests against measurements."}, "density_g/cm³": 6.33, "sites": "12 in 6 cells, each chosen at random, apart from its cell's others", "the level (+2/0) from the conduction edge, in eV": {"sites": 12, "note": "At 3 of those 12 sites it rests on a form that is shallow in r²SCAN, with a filled level over the conduction edge or within 0.3 eV of it, and half or more of such forms ionised in a larger cell of an In–Ga–Zn oxide."}, "the level (+2/0) from the conduction edge once each charge has made the most downhill of its lowest few hops, if any, in eV": {"sites": 12, "note": "At 3 of those 12 sites it rests on a form that is shallow in r²SCAN, with a filled level over the conduction edge or within 0.3 eV of it, and half or more of such forms ionised in a larger cell of an In–Ga–Zn oxide."}, "the level (+2/0) from the conduction edge with both charges at the chosen site, before any settling elsewhere, in eV": {"sites": 9, "note": "At 2 of those 9 sites it rests on a form that is shallow in r²SCAN, with a filled level over the conduction edge or within 0.3 eV of it, and half or more of such forms ionised in a larger cell of an In–Ga–Zn oxide."}, "the trapped electrons' Kohn–Sham level, where it's the highest filled one, at charge 0, from the conduction edge, in eV": {"sites": 11, "note": "It leaves out any site whose level is buried in the valence band in one of these methods, and so may be too shallow. At 3 of those 11 sites it rests on a form that is shallow in r²SCAN, with a filled level over the conduction edge or within 0.3 eV of it, and half or more of such forms ionised in a larger cell of an In–Ga–Zn oxide."}, "the barrier of the lowest hop found at charge +2 (the vacancy moves), in eV": {"sites": 11}, "log10 of the rate per second of the lowest hop found at charge +2 (the vacancy moves), at 100 °C": {"sites": 11}, "log10 of the rate per second of the lowest hop found at charge +2 (the vacancy moves), at 250 °C": {"sites": 11}, "log10 of the rate per second of the lowest hop found at charge +2 (the vacancy moves), at 400 °C": {"sites": 11}, "the barrier of the lowest hop found at charge 0 (the vacancy moves), in eV": {"sites": 4, "note": "In r²SCAN the defect would probably ionise first at 3 of them, and the hop is shallow at 4 of them, where a larger cell would probably lower its barrier."}, "log10 of the rate per second of the lowest hop found at charge 0 (the vacancy moves), at 100 °C": {"sites": 4}, "log10 of the rate per second of the lowest hop found at charge 0 (the vacancy moves), at 250 °C": {"sites": 4}, "log10 of the rate per second of the lowest hop found at charge 0 (the vacancy moves), at 400 °C": {"sites": 4}}